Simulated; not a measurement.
{"series": "A free film of ZrO2, 6 layers of cations thick, with 8 in each, at its crystal's own lattice, doped with 1 × (1 Si for Zr) in the cell", "what_changes": "the phase and its face", "about": "These values are gathered from the members' own records, and the series may have further members that aren't given here. A pair of members is compared in the methods that have both. The methods disagree on it if two put it in opposite orders, each by more than any stated margin, and it's otherwise too close to tell if one is within that margin. Signs are counted likewise. A percentage is null where the mean size is within the margin. Agreement between methods doesn't show that they're right.", "quantities": [{"quantity": "the segregation energy from the middle to the top layer, in eV for each atom of the first-named dopant", "methods_and_checks": ["Single points, in VASP unless another code is named, on r²SCAN+rVV10 structures that the learned potential PET-MAD searched, at 0 K with static nuclei. One-shot HSE06 is HSE06's energy and levels on r²SCAN+rVV10's orbitals, without self-consistency. Each member is in the lowest form that was found to keep its phase and its dopants' depth, and their sites in those needn't be alike. r²SCAN+rVV10's segregation energies, against 4 estimated from annealed surfaces (Y in ZrO2 and Al2O3, Ca in MgO and Mg in Al2O3): 143% off on average (our mark is 50%), and 3 are too large in size; 4 of 4 have the right sign. This missed our marks. Their trends across dopants, and the solution energies, are unchecked. A search with twice the effort, from another seed, found a lower form, by over 0.05 eV a cell, in 3 of 35 of the dopants' depths that keep their phase. The largest gain was 1.05 eV a cell, or 70% of their mean solution energy."], "members": [{"member": "monoclinic (P2₁/c), (-111)", "r²SCAN+rVV10": -1.342, "r²SCAN": -1.305, "PBEsol": -1.306, "LDA": -1.364, "one-shot HSE06": -1.428}, {"member": "polar orthorhombic (Pca2₁), (111), with 2 × (OH⁻ added on the polarisation's positive face and H⁺ added on its negative one)", "note": "Its record lists doubts. Its top is the polarisation's negative face.", "r²SCAN+rVV10": -1.466, "r²SCAN": -1.547, "PBEsol": -1.208, "LDA": -1.064, "one-shot HSE06": -1.517}, {"member": "tetragonal (P4₂/nmc), (101)", "r²SCAN+rVV10": -0.255, "r²SCAN": -0.279, "PBEsol": -0.187, "LDA": -0.104, "one-shot HSE06": -0.304}], "agreement": {"margin": 0.03, "all methods": {"on_each_member's_sign": {"agree": 3, "disagree": 0}, "on_each_pair's_order": {"agree": 2, "disagree": 1}}, "r²SCAN against r²SCAN+rVV10": {"on_each_member's_sign": {"agree": 3, "disagree": 0}, "on_each_pair's_order": {"agree": 3, "disagree": 0}, "mean_difference": -0.0227, "mean_absolute_difference_as_percent_of_the_mean_size": 4.6, "mean_absolute_difference_in_changes_between_members_as_percent_of_their_mean_size": 9.7}, "PBEsol against r²SCAN+rVV10": {"on_each_member's_sign": {"agree": 3, "disagree": 0}, "on_each_pair's_order": {"agree": 2, "disagree": 1}, "mean_difference": 0.121, "mean_absolute_difference_as_percent_of_the_mean_size": 11.8, "mean_absolute_difference_in_changes_between_members_as_percent_of_their_mean_size": 18.3}, "LDA against r²SCAN+rVV10": {"on_each_member's_sign": {"agree": 3, "disagree": 0}, "on_each_pair's_order": {"agree": 2, "disagree": 1}, "mean_difference": 0.177, "mean_absolute_difference_as_percent_of_the_mean_size": 18.8, "mean_absolute_difference_in_changes_between_members_as_percent_of_their_mean_size": 35.0}, "one-shot HSE06 against r²SCAN+rVV10": {"on_each_member's_sign": {"agree": 3, "disagree": 0}, "on_each_pair's_order": {"agree": 3, "disagree": 0}, "mean_difference": -0.062, "mean_absolute_difference_as_percent_of_the_mean_size": 6.1, "mean_absolute_difference_in_changes_between_members_as_percent_of_their_mean_size": 3.1}}}, {"quantity": "the segregation energy from the middle to the second layer, in eV for each atom of the first-named dopant", "methods_and_checks": ["Single points, in VASP unless another code is named, on r²SCAN+rVV10 structures that the learned potential PET-MAD searched, at 0 K with static nuclei. One-shot HSE06 is HSE06's energy and levels on r²SCAN+rVV10's orbitals, without self-consistency. Each member is in the lowest form that was found to keep its phase and its dopants' depth, and their sites in those needn't be alike. r²SCAN+rVV10's segregation energies, against 4 estimated from annealed surfaces (Y in ZrO2 and Al2O3, Ca in MgO and Mg in Al2O3): 143% off on average (our mark is 50%), and 3 are too large in size; 4 of 4 have the right sign. This missed our marks. Their trends across dopants, and the solution energies, are unchecked. A search with twice the effort, from another seed, found a lower form, by over 0.05 eV a cell, in 3 of 35 of the dopants' depths that keep their phase. The largest gain was 1.05 eV a cell, or 70% of their mean solution energy."], "members": [{"member": "monoclinic (P2₁/c), (-111)", "r²SCAN+rVV10": -0.127, "r²SCAN": -0.103, "PBEsol": -0.163, "LDA": -0.216, "one-shot HSE06": -0.146}, {"member": "tetragonal (P4₂/nmc), (101)", "r²SCAN+rVV10": -0.226, "r²SCAN": -0.271, "PBEsol": -0.231, "LDA": -0.14, "one-shot HSE06": -0.333}], "agreement": {"margin": 0.03, "all methods": {"on_each_member's_sign": {"agree": 2, "disagree": 0}, "on_each_pair's_order": {"agree": 0, "disagree": 1}}, "r²SCAN against r²SCAN+rVV10": {"on_each_member's_sign": {"agree": 2, "disagree": 0}, "on_each_pair's_order": {"agree": 1, "disagree": 0}, "mean_difference": -0.0105, "mean_absolute_difference_as_percent_of_the_mean_size": 19.5, "mean_absolute_difference_in_changes_between_members_as_percent_of_their_mean_size": 69.7}, "PBEsol against r²SCAN+rVV10": {"on_each_member's_sign": {"agree": 2, "disagree": 0}, "on_each_pair's_order": {"agree": 1, "disagree": 0}, "mean_difference": -0.0205, "mean_absolute_difference_as_percent_of_the_mean_size": 11.6, "mean_absolute_difference_in_changes_between_members_as_percent_of_their_mean_size": 31.3}, "LDA against r²SCAN+rVV10": {"on_each_member's_sign": {"agree": 2, "disagree": 0}, "on_each_pair's_order": {"agree": 0, "disagree": 1}, "mean_difference": -0.0015, "mean_absolute_difference_as_percent_of_the_mean_size": 49.6, "mean_absolute_difference_in_changes_between_members_as_percent_of_their_mean_size": 176.8}, "one-shot HSE06 against r²SCAN+rVV10": {"on_each_member's_sign": {"agree": 2, "disagree": 0}, "on_each_pair's_order": {"agree": 1, "disagree": 0}, "mean_difference": -0.063, "mean_absolute_difference_as_percent_of_the_mean_size": 35.7, "mean_absolute_difference_in_changes_between_members_as_percent_of_their_mean_size": 88.9}}}, {"quantity": "the segregation energy from the second to the top layer, in eV for each atom of the first-named dopant", "methods_and_checks": ["Single points, in VASP unless another code is named, on r²SCAN+rVV10 structures that the learned potential PET-MAD searched, at 0 K with static nuclei. One-shot HSE06 is HSE06's energy and levels on r²SCAN+rVV10's orbitals, without self-consistency. Each member is in the lowest form that was found to keep its phase and its dopants' depth, and their sites in those needn't be alike. r²SCAN+rVV10's segregation energies, against 4 estimated from annealed surfaces (Y in ZrO2 and Al2O3, Ca in MgO and Mg in Al2O3): 143% off on average (our mark is 50%), and 3 are too large in size; 4 of 4 have the right sign. This missed our marks. Their trends across dopants, and the solution energies, are unchecked. A search with twice the effort, from another seed, found a lower form, by over 0.05 eV a cell, in 3 of 35 of the dopants' depths that keep their phase. The largest gain was 1.05 eV a cell, or 70% of their mean solution energy."], "members": [{"member": "monoclinic (P2₁/c), (-111)", "r²SCAN+rVV10": -1.215, "r²SCAN": -1.202, "PBEsol": -1.142, "LDA": -1.148, "one-shot HSE06": -1.282}, {"member": "tetragonal (P4₂/nmc), (101)", "r²SCAN+rVV10": -0.029, "r²SCAN": -0.008, "PBEsol": 0.044, "LDA": 0.036, "one-shot HSE06": 0.029}], "agreement": {"margin": 0.03, "all methods": {"on_each_member's_sign": {"agree": 1, "disagree": 0, "too_close_to_tell": 1}, "on_each_pair's_order": {"agree": 1, "disagree": 0}}, "r²SCAN against r²SCAN+rVV10": {"on_each_member's_sign": {"agree": 1, "disagree": 0, "too_close_to_tell": 1}, "on_each_pair's_order": {"agree": 1, "disagree": 0}, "mean_difference": 0.017, "mean_absolute_difference_as_percent_of_the_mean_size": 2.7, "mean_absolute_difference_in_changes_between_members_as_percent_of_their_mean_size": 0.7}, "PBEsol against r²SCAN+rVV10": {"on_each_member's_sign": {"agree": 1, "disagree": 0, "too_close_to_tell": 1}, "on_each_pair's_order": {"agree": 1, "disagree": 0}, "mean_difference": 0.073, "mean_absolute_difference_as_percent_of_the_mean_size": 11.7, "mean_absolute_difference_in_changes_between_members_as_percent_of_their_mean_size": 0.0}, "LDA against r²SCAN+rVV10": {"on_each_member's_sign": {"agree": 1, "disagree": 0, "too_close_to_tell": 1}, "on_each_pair's_order": {"agree": 1, "disagree": 0}, "mean_difference": 0.066, "mean_absolute_difference_as_percent_of_the_mean_size": 10.6, "mean_absolute_difference_in_changes_between_members_as_percent_of_their_mean_size": 0.2}, "one-shot HSE06 against r²SCAN+rVV10": {"on_each_member's_sign": {"agree": 1, "disagree": 0, "too_close_to_tell": 1}, "on_each_pair's_order": {"agree": 1, "disagree": 0}, "mean_difference": -0.0045, "mean_absolute_difference_as_percent_of_the_mean_size": 10.0, "mean_absolute_difference_in_changes_between_members_as_percent_of_their_mean_size": 10.5}}}, {"quantity": "the solution energy in the middle, against the dopants' and the host's own compounds, in eV for each atom of the first-named dopant", "methods_and_checks": ["Single points, in VASP unless another code is named, on r²SCAN+rVV10 structures that the learned potential PET-MAD searched, at 0 K with static nuclei. One-shot HSE06 is HSE06's energy and levels on r²SCAN+rVV10's orbitals, without self-consistency. Each member is in the lowest form that was found to keep its phase and its dopants' depth, and their sites in those needn't be alike. r²SCAN+rVV10's segregation energies, against 4 estimated from annealed surfaces (Y in ZrO2 and Al2O3, Ca in MgO and Mg in Al2O3): 143% off on average (our mark is 50%), and 3 are too large in size; 4 of 4 have the right sign. This missed our marks. Their trends across dopants, and the solution energies, are unchecked. A search with twice the effort, from another seed, found a lower form, by over 0.05 eV a cell, in 3 of 35 of the dopants' depths that keep their phase. The largest gain was 1.05 eV a cell, or 70% of their mean solution energy."], "members": [{"member": "monoclinic (P2₁/c), (-111)", "r²SCAN+rVV10": 2.203, "r²SCAN": 2.222, "PBEsol": 2.088, "LDA": 2.08, "one-shot HSE06": 2.278}, {"member": "polar orthorhombic (Pca2₁), (111), with 2 × (OH⁻ added on the polarisation's positive face and H⁺ added on its negative one)", "note": "Its record lists doubts. Its top is the polarisation's negative face.", "r²SCAN+rVV10": 2.073, "r²SCAN": 2.226, "PBEsol": 1.9, "LDA": 1.759, "one-shot HSE06": 2.384}, {"member": "tetragonal (P4₂/nmc), (101)", "r²SCAN+rVV10": 0.836, "r²SCAN": 0.918, "PBEsol": 0.788, "LDA": 0.734, "one-shot HSE06": 1.053}], "agreement": {"margin": 0.03, "all methods": {"on_each_member's_sign": {"agree": 3, "disagree": 0}, "on_each_pair's_order": {"agree": 2, "disagree": 1}}, "r²SCAN against r²SCAN+rVV10": {"on_each_member's_sign": {"agree": 3, "disagree": 0}, "on_each_pair's_order": {"agree": 2, "disagree": 0, "too_close_to_tell": 1}, "mean_difference": 0.0847, "mean_absolute_difference_as_percent_of_the_mean_size": 5.0, "mean_absolute_difference_in_changes_between_members_as_percent_of_their_mean_size": 9.8}, "PBEsol against r²SCAN+rVV10": {"on_each_member's_sign": {"agree": 3, "disagree": 0}, "on_each_pair's_order": {"agree": 3, "disagree": 0}, "mean_difference": -0.112, "mean_absolute_difference_as_percent_of_the_mean_size": 6.6, "mean_absolute_difference_in_changes_between_members_as_percent_of_their_mean_size": 9.1}, "LDA against r²SCAN+rVV10": {"on_each_member's_sign": {"agree": 3, "disagree": 0}, "on_each_pair's_order": {"agree": 3, "disagree": 0}, "mean_difference": -0.18, "mean_absolute_difference_as_percent_of_the_mean_size": 10.5, "mean_absolute_difference_in_changes_between_members_as_percent_of_their_mean_size": 15.5}, "one-shot HSE06 against r²SCAN+rVV10": {"on_each_member's_sign": {"agree": 3, "disagree": 0}, "on_each_pair's_order": {"agree": 2, "disagree": 1}, "mean_difference": 0.201, "mean_absolute_difference_as_percent_of_the_mean_size": 11.8, "mean_absolute_difference_in_changes_between_members_as_percent_of_their_mean_size": 17.3}}}, {"quantity": "the solution energy in the top layer, against the dopants' and the host's own compounds, in eV for each atom of the first-named dopant", "methods_and_checks": ["Single points, in VASP unless another code is named, on r²SCAN+rVV10 structures that the learned potential PET-MAD searched, at 0 K with static nuclei. One-shot HSE06 is HSE06's energy and levels on r²SCAN+rVV10's orbitals, without self-consistency. Each member is in the lowest form that was found to keep its phase and its dopants' depth, and their sites in those needn't be alike. r²SCAN+rVV10's segregation energies, against 4 estimated from annealed surfaces (Y in ZrO2 and Al2O3, Ca in MgO and Mg in Al2O3): 143% off on average (our mark is 50%), and 3 are too large in size; 4 of 4 have the right sign. This missed our marks. Their trends across dopants, and the solution energies, are unchecked. A search with twice the effort, from another seed, found a lower form, by over 0.05 eV a cell, in 3 of 35 of the dopants' depths that keep their phase. The largest gain was 1.05 eV a cell, or 70% of their mean solution energy."], "members": [{"member": "monoclinic (P2₁/c), (-111)", "r²SCAN+rVV10": 0.861, "r²SCAN": 0.917, "PBEsol": 0.782, "LDA": 0.716, "one-shot HSE06": 0.85}, {"member": "polar orthorhombic (Pca2₁), (111), with 2 × (OH⁻ added on the polarisation's positive face and H⁺ added on its negative one)", "note": "Its record lists doubts. Its top is the polarisation's negative face.", "r²SCAN+rVV10": 0.606, "r²SCAN": 0.679, "PBEsol": 0.692, "LDA": 0.694, "one-shot HSE06": 0.867}, {"member": "tetragonal (P4₂/nmc), (101)", "r²SCAN+rVV10": 0.582, "r²SCAN": 0.639, "PBEsol": 0.601, "LDA": 0.63, "one-shot HSE06": 0.749}], "agreement": {"margin": 0.03, "all methods": {"on_each_member's_sign": {"agree": 3, "disagree": 0}, "on_each_pair's_order": {"agree": 1, "disagree": 0, "too_close_to_tell": 2}}, "r²SCAN against r²SCAN+rVV10": {"on_each_member's_sign": {"agree": 3, "disagree": 0}, "on_each_pair's_order": {"agree": 2, "disagree": 0, "too_close_to_tell": 1}, "mean_difference": 0.062, "mean_absolute_difference_as_percent_of_the_mean_size": 9.1, "mean_absolute_difference_in_changes_between_members_as_percent_of_their_mean_size": 6.1}, "PBEsol against r²SCAN+rVV10": {"on_each_member's_sign": {"agree": 3, "disagree": 0}, "on_each_pair's_order": {"agree": 2, "disagree": 0, "too_close_to_tell": 1}, "mean_difference": 0.00867, "mean_absolute_difference_as_percent_of_the_mean_size": 9.0, "mean_absolute_difference_in_changes_between_members_as_percent_of_their_mean_size": 59.1}, "LDA against r²SCAN+rVV10": {"on_each_member's_sign": {"agree": 3, "disagree": 0}, "on_each_pair's_order": {"agree": 1, "disagree": 0, "too_close_to_tell": 2}, "mean_difference": -0.003, "mean_absolute_difference_as_percent_of_the_mean_size": 13.7, "mean_absolute_difference_in_changes_between_members_as_percent_of_their_mean_size": 83.5}, "one-shot HSE06 against r²SCAN+rVV10": {"on_each_member's_sign": {"agree": 3, "disagree": 0}, "on_each_pair's_order": {"agree": 1, "disagree": 0, "too_close_to_tell": 2}, "mean_difference": 0.139, "mean_absolute_difference_as_percent_of_the_mean_size": 21.4, "mean_absolute_difference_in_changes_between_members_as_percent_of_their_mean_size": 97.5}}}, {"quantity": "the change in the top's vacuum level over the bottom's, with the dopants in the top layer, in eV", "methods_and_checks": [{"for": ["monoclinic (P2₁/c), (-111)", "tetragonal (P4₂/nmc), (101)"], "about": "Single points, in VASP unless another code is named, on r²SCAN+rVV10 structures that the learned potential PET-MAD searched, at 0 K with static nuclei. One-shot HSE06 is HSE06's energy and levels on r²SCAN+rVV10's orbitals, without self-consistency. Each member is in the lowest form that was found to keep its phase and its dopants' depth, and their sites in those needn't be alike. It hasn't been checked against measurements. A search with twice the effort, from another seed, found a lower form, by over 0.05 eV a cell, in 3 of 35 of the dopants' depths that keep their phase. The largest gain was 1.05 eV a cell, or 70% of their mean solution energy. A doped film often has several nearly tied forms, and which is lowest can change the vacuum's step by 1 eV, or as much as its whole size."}, {"for": ["polar orthorhombic (Pca2₁), (111), with 2 × (OH⁻ added on the polarisation's positive face and H⁺ added on its negative one)"], "about": "Single points, in VASP unless another code is named, on r²SCAN+rVV10 structures that the learned potential PET-MAD searched, at 0 K with static nuclei. One-shot HSE06 is HSE06's energy and levels on r²SCAN+rVV10's orbitals, without self-consistency. Each member is in the lowest form that was found to keep its phase and its dopants' depth, and their sites in those needn't be alike. It hasn't been checked against measurements. A search with twice the effort, from another seed, found a lower form, by over 0.05 eV a cell, in 3 of 35 of the dopants' depths that keep their phase. The largest gain was 1.05 eV a cell, or 70% of their mean solution energy. With hydrogen on the faces, the levels depend on which of several nearly tied arrangements is lowest. In 33 of our first 94 watered films with several forms, those within 0.1 eV of each other differed by over 0.5 eV in the vacuum's step, and by up to 1.9 eV, or 30% of an ionisation energy. A doped film often has several nearly tied forms, and which is lowest can change the vacuum's step by 1 eV, or as much as its whole size."}], "members": [{"member": "monoclinic (P2₁/c), (-111)", "r²SCAN+rVV10": 0.39, "r²SCAN": 0.4, "PBEsol": 0.37, "LDA": 0.37}, {"member": "polar orthorhombic (Pca2₁), (111), with 2 × (OH⁻ added on the polarisation's positive face and H⁺ added on its negative one)", "note": "Its record lists doubts. Its top is the polarisation's negative face.", "r²SCAN+rVV10": 0.28, "r²SCAN": 0.29, "PBEsol": 0.26, "LDA": 0.26}, {"member": "tetragonal (P4₂/nmc), (101)", "r²SCAN+rVV10": 0.44, "r²SCAN": 0.44, "PBEsol": 0.4, "LDA": 0.4}], "agreement": {"margin": 0.05, "all methods": {"on_each_member's_sign": {"agree": 3, "disagree": 0}, "on_each_pair's_order": {"agree": 2, "disagree": 0, "too_close_to_tell": 1}}, "r²SCAN against r²SCAN+rVV10": {"on_each_member's_sign": {"agree": 3, "disagree": 0}, "on_each_pair's_order": {"agree": 2, "disagree": 0, "too_close_to_tell": 1}, "mean_difference": 0.00667, "mean_absolute_difference_as_percent_of_the_mean_size": 1.8, "mean_absolute_difference_in_changes_between_members_as_percent_of_their_mean_size": 6.3}, "PBEsol against r²SCAN+rVV10": {"on_each_member's_sign": {"agree": 3, "disagree": 0}, "on_each_pair's_order": {"agree": 2, "disagree": 0, "too_close_to_tell": 1}, "mean_difference": -0.0267, "mean_absolute_difference_as_percent_of_the_mean_size": 7.2, "mean_absolute_difference_in_changes_between_members_as_percent_of_their_mean_size": 12.5}, "LDA against r²SCAN+rVV10": {"on_each_member's_sign": {"agree": 3, "disagree": 0}, "on_each_pair's_order": {"agree": 2, "disagree": 0, "too_close_to_tell": 1}, "mean_difference": -0.0267, "mean_absolute_difference_as_percent_of_the_mean_size": 7.2, "mean_absolute_difference_in_changes_between_members_as_percent_of_their_mean_size": 12.5}}}]}